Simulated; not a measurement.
{"series": "decomposition of an adsorbed fragment, as the site changes (reaction: NH₂* → NH* + H*; crystal: Ge; face: (001)-2×1; cover of the other sites: none; other atom's group: H)", "what_changes": "the site", "about": "These values are gathered from the members' own records, and the series may have further members that aren't given here. A pair of members is compared in the methods that have both. The methods disagree on it if two put it in opposite orders, each by more than any stated margin, and it's otherwise too close to tell if one is within that margin. Signs are counted likewise. A percentage is null where the mean size is within the margin. Agreement between methods doesn't show that they're right.", "quantities": [{"quantity": "the barrier from the lowest earlier minimum on the surface to the saddle, in eV", "methods_and_checks": ["Plane-wave PAW DFT on slabs in the DFT code, with no zero-point terms. A learned potential proposed the structures, r²SCAN+rVV10 converged them, and any other method is a single point on those. This sort of step missed our check against measurements. Against a barrier that we estimated from the measured lifetime of SiH₃ on Si(001) and an assumed prefactor, with zero-point terms added and the lowest of our mechanisms, r²SCAN+rVV10 was 0.34 eV too low (36% of its size). On the same structures the error was 0.34 eV (37%) in HSE06-D3(BJ), 0.53 eV (56%) in rev-vdW-DF2, 0.40 eV (43%) in RPBE. RPBE has no dispersion term, so can put a state that dispersion binds, as it does a large adsorbed molecule, far too high. The methods' agreement is therefore also counted without it."], "members": [{"member": "at neighbouring atoms of two dimers in one row (Ge–NH₂ and Ge–H)", "note": "Its own record lists a doubt. ", "r²SCAN+rVV10": 1.95, "HSE06-D3(BJ)": 2.11, "rev-vdW-DF2": 1.82, "RPBE": 2.05}, {"member": "at the two atoms of one dimer (Ge–NH₂ and Ge–H)", "r²SCAN+rVV10": 1.96, "HSE06-D3(BJ)": 2.15, "rev-vdW-DF2": 1.73, "RPBE": 1.97}], "agreement": {"margin": 0.03, "all methods but RPBE": {"on_each_member's_sign": {"agree": 2, "disagree": 0}, "on_each_pair's_order": {"agree": 0, "disagree": 1}}, "all methods": {"on_each_member's_sign": {"agree": 2, "disagree": 0}, "on_each_pair's_order": {"agree": 0, "disagree": 1}}, "HSE06-D3(BJ) against r²SCAN+rVV10": {"on_each_member's_sign": {"agree": 2, "disagree": 0}, "on_each_pair's_order": {"agree": 0, "disagree": 0, "too_close_to_tell": 1}, "mean_difference": 0.175, "mean_absolute_difference_as_percent_of_the_mean_size": 9.0, "mean_absolute_difference_in_changes_between_members_as_percent_of_their_mean_size": null}, "rev-vdW-DF2 against r²SCAN+rVV10": {"on_each_member's_sign": {"agree": 2, "disagree": 0}, "on_each_pair's_order": {"agree": 0, "disagree": 0, "too_close_to_tell": 1}, "mean_difference": -0.18, "mean_absolute_difference_as_percent_of_the_mean_size": 9.2, "mean_absolute_difference_in_changes_between_members_as_percent_of_their_mean_size": null}, "RPBE against r²SCAN+rVV10": {"on_each_member's_sign": {"agree": 2, "disagree": 0}, "on_each_pair's_order": {"agree": 0, "disagree": 0, "too_close_to_tell": 1}, "mean_difference": 0.055, "mean_absolute_difference_as_percent_of_the_mean_size": 2.8, "mean_absolute_difference_in_changes_between_members_as_percent_of_their_mean_size": null}}}, {"quantity": "the largest rise on the whole way from the reactants to the products, any desorption included, in eV", "methods_and_checks": ["Plane-wave PAW DFT on slabs in the DFT code, with no zero-point terms. A learned potential proposed the structures, r²SCAN+rVV10 converged them, and any other method is a single point on those. This sort of step missed our check against measurements. Against a barrier that we estimated from the measured lifetime of SiH₃ on Si(001) and an assumed prefactor, with zero-point terms added and the lowest of our mechanisms, r²SCAN+rVV10 was 0.34 eV too low (36% of its size). On the same structures the error was 0.34 eV (37%) in HSE06-D3(BJ), 0.53 eV (56%) in rev-vdW-DF2, 0.40 eV (43%) in RPBE. RPBE has no dispersion term, so can put a state that dispersion binds, as it does a large adsorbed molecule, far too high. The methods' agreement is therefore also counted without it."], "members": [{"member": "at neighbouring atoms of two dimers in one row (Ge–NH₂ and Ge–H)", "note": "Its own record lists a doubt. ", "r²SCAN+rVV10": 1.95, "HSE06-D3(BJ)": 2.11, "rev-vdW-DF2": 1.82, "RPBE": 2.05}, {"member": "at the two atoms of one dimer (Ge–NH₂ and Ge–H)", "r²SCAN+rVV10": 1.96, "HSE06-D3(BJ)": 2.15, "rev-vdW-DF2": 1.73, "RPBE": 1.97}], "agreement": {"margin": 0.03, "all methods but RPBE": {"on_each_member's_sign": {"agree": 2, "disagree": 0}, "on_each_pair's_order": {"agree": 0, "disagree": 1}}, "all methods": {"on_each_member's_sign": {"agree": 2, "disagree": 0}, "on_each_pair's_order": {"agree": 0, "disagree": 1}}, "HSE06-D3(BJ) against r²SCAN+rVV10": {"on_each_member's_sign": {"agree": 2, "disagree": 0}, "on_each_pair's_order": {"agree": 0, "disagree": 0, "too_close_to_tell": 1}, "mean_difference": 0.175, "mean_absolute_difference_as_percent_of_the_mean_size": 9.0, "mean_absolute_difference_in_changes_between_members_as_percent_of_their_mean_size": null}, "rev-vdW-DF2 against r²SCAN+rVV10": {"on_each_member's_sign": {"agree": 2, "disagree": 0}, "on_each_pair's_order": {"agree": 0, "disagree": 0, "too_close_to_tell": 1}, "mean_difference": -0.18, "mean_absolute_difference_as_percent_of_the_mean_size": 9.2, "mean_absolute_difference_in_changes_between_members_as_percent_of_their_mean_size": null}, "RPBE against r²SCAN+rVV10": {"on_each_member's_sign": {"agree": 2, "disagree": 0}, "on_each_pair's_order": {"agree": 0, "disagree": 0, "too_close_to_tell": 1}, "mean_difference": 0.055, "mean_absolute_difference_as_percent_of_the_mean_size": 2.8, "mean_absolute_difference_in_changes_between_members_as_percent_of_their_mean_size": null}}}, {"quantity": "the reaction energy, in eV", "methods_and_checks": ["Plane-wave PAW DFT on slabs in the DFT code, with no zero-point terms. A learned potential proposed the structures, r²SCAN+rVV10 converged them, and any other method is a single point on those. This sort of step missed our check against measurements. Against a barrier that we estimated from the measured lifetime of SiH₃ on Si(001) and an assumed prefactor, with zero-point terms added and the lowest of our mechanisms, r²SCAN+rVV10 was 0.34 eV too low (36% of its size). On the same structures the error was 0.34 eV (37%) in HSE06-D3(BJ), 0.53 eV (56%) in rev-vdW-DF2, 0.40 eV (43%) in RPBE. RPBE has no dispersion term, so can put a state that dispersion binds, as it does a large adsorbed molecule, far too high. The methods' agreement is therefore also counted without it."], "members": [{"member": "at neighbouring atoms of two dimers in one row (Ge–NH₂ and Ge–H)", "note": "Its own record lists a doubt.", "r²SCAN+rVV10": 0.28, "HSE06-D3(BJ)": 0.36, "rev-vdW-DF2": 0.32, "RPBE": 0.49}, {"member": "at the two atoms of one dimer (Ge–NH₂ and Ge–H)", "r²SCAN+rVV10": 0.51, "HSE06-D3(BJ)": 0.63, "rev-vdW-DF2": 0.53, "RPBE": 0.72}], "agreement": {"margin": 0.03, "all methods but RPBE": {"on_each_member's_sign": {"agree": 2, "disagree": 0}, "on_each_pair's_order": {"agree": 1, "disagree": 0}}, "all methods": {"on_each_member's_sign": {"agree": 2, "disagree": 0}, "on_each_pair's_order": {"agree": 1, "disagree": 0}}, "HSE06-D3(BJ) against r²SCAN+rVV10": {"on_each_member's_sign": {"agree": 2, "disagree": 0}, "on_each_pair's_order": {"agree": 1, "disagree": 0}, "mean_difference": 0.1, "mean_absolute_difference_as_percent_of_the_mean_size": 25.3, "mean_absolute_difference_in_changes_between_members_as_percent_of_their_mean_size": 17.4}, "rev-vdW-DF2 against r²SCAN+rVV10": {"on_each_member's_sign": {"agree": 2, "disagree": 0}, "on_each_pair's_order": {"agree": 1, "disagree": 0}, "mean_difference": 0.03, "mean_absolute_difference_as_percent_of_the_mean_size": 7.6, "mean_absolute_difference_in_changes_between_members_as_percent_of_their_mean_size": 8.7}, "RPBE against r²SCAN+rVV10": {"on_each_member's_sign": {"agree": 2, "disagree": 0}, "on_each_pair's_order": {"agree": 1, "disagree": 0}, "mean_difference": 0.21, "mean_absolute_difference_as_percent_of_the_mean_size": 53.2, "mean_absolute_difference_in_changes_between_members_as_percent_of_their_mean_size": 0.0}}}]}